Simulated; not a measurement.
{"formula": "Mg2CuZn3", "space_group": "R-3m", "property": "orbital make-up of the electronic states", "method": {"name": "r²SCAN, with Löwdin's projections of the states", "program": "our DFT code", "known_error": "In our tests on 61 crystals, our DFT code and VASP agreed within 0.05 eV on a centre and 1 point on a share nine times in ten, but another choice of orbitals often changes a share by 10 to 60% of itself, and typically moves a centre by 0.1 eV, or by 0.3 for an early metal's d and 0.7 for a metal's p."}, "notes": ["Our DFT code projects the states on free atoms' orbitals, made orthogonal by Löwdin's method, and our own script averages over energy, so counts and shares are approximate.", "A shell's centre is the mean energy of the middle 80% of its filled states, over all its element's atoms, and its marks are the means around their 10% and 90% points. Its count includes its share of the bonds, so a formally empty shell has one too.", "In our tests against measurement (in arXiv:1505.05245 and arXiv:2007.11150), r²SCAN put the d states of Zn and Cd 1.6 to 3.2 eV too high.", "Energies are from the Fermi level, and states are counted down to −12 eV, or −17 for Zn 3d. A shell may have gaps between its marks, so its centre is a mean and needn't be a level. Weight in a distant band can pull a mark far out, and the centre too.", "Densities of states are of both spins, and are converged to about 5%, except beside narrow peaks and in dips. Those at the Fermi level are averaged over about 0.1 eV, so beside a steep edge they take in its tail."], "caution": "Some of these results are doubtful; see the notes after them.", "structure": {"cell": {"a": 5.074, "c": 12.408}, "sites": [["Mg", "6c", 0, 0, 0.3735], ["Cu", "3a", 0, 0, 0], ["Zn", "9d", 0.5, 0, 0.5]], "relaxed_in": "r²SCAN", "starting_structure": "a calculated one from the Alexandria database"}, "values": {"filled_shells": {"Cu 3d": {"electrons_per_atom": 9.8, "centre_eV": -3.53, "lower_mark_eV": -4.2, "upper_mark_eV": -2.9}, "Zn 3d": {"electrons_per_atom": 10.0, "centre_eV": -7.88, "lower_mark_eV": -8.4, "upper_mark_eV": -7.4}}, "states_at_the_fermi_level_per_eV_per_atom": 0.22, "mean_states_per_eV_per_atom_in_ranges_from_the_fermi_level": {"−1.5 to 0 eV": 0.29, "−0.3 to 0 eV": 0.25, "0 to 0.3 eV": 0.23, "0 to 1.5 eV": 0.24}, "shares_at_the_fermi_level_percent": {"Cu 3d": 4, "Zn 3d": 1, "the rest": 95}, "states_at_the_fermi_level_per_eV_per_atom_of_its_element": {"Cu 3d": 0.053, "Zn 3d": 0.006}}, "ground_state": {"method": "r²SCAN", "program": "our DFT code", "energy_above_hull_meV_per_atom": 0, "magnetic_order": "none"}, "notes_on_the_results": {"notes": ["Within 1.5 eV of the Fermi level the density of states, per eV and atom and averaged over about 0.1 eV, is highest (0.39) at −1.10 eV. Within 1.5 eV of the Fermi level it is lowest (0.17) at −0.55 eV.", "The rest of the states lies in shells that aren't named, such as most elements' outer s, or in no orbital, as between the atoms. At the Fermi level it is so large that the named shells are a poor description. Most metals' empty p shells aren't projected on, so their neighbours' counts and shares take in part of that weight."]}, "run_times": {"this_property": ["Our DFT code, r²SCAN single point with density of states (6 atoms, 9×9×9 k-mesh, 16×16×16 k-mesh for the density of states): 10 s on 16 vCPUs (AMD EPYC)."]}}